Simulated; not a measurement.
{"formula": "YSi2", "space_group": "I4_1/amd", "property": "dilute substitutional solute", "of": {"solute": "Zn"}, "method": {"name": "r²SCAN supercell, relaxed in a fixed cell and corrected for its strain", "program": "dft", "known_error": "In pure non-magnetic metals, plain r²SCAN missed 22 measured heats of solution by 0.13 eV on average and up to 0.5, 32 changes of volume by 0.6 Å³ and up to 3.8, with transition metals' the worst, and 18 bindings with a vacancy by 0.07 eV and up to 0.2, and all three heats at saturation were 0.3 to 0.7 eV too high; no compound was checked."}, "notes": ["One atom of Zn took the place of one of Si or Y in a supercell of 54 atoms that repeats every 11.1 Å, and the atoms were relaxed in the fixed cell. Each of two unlike sites was calculated.", "No site between the atoms was calculated. Each relaxation kept its starting symmetry, so a lower form with less would have been missed. Zero-point motion and the entropy of vibrations are left out.", "Only the kinds of vacancy beside the solute were calculated, and the host's commonest may be another."], "caution": "The crystal's structure or ground state is in some doubt; see the notes after the results.", "values": {"replaces": "Si", "heat_of_solution_from_its_element_eV": -0.79, "chemical_potential_of_the_replaced_atom_for_that_heat_from_its_element_eV": 0.0, "heat_of_solution_at_saturation_eV": -0.36, "change_of_volume_Å3_per_solute_atom": -1.1, "strongest_binding_with_a_neighbouring_vacancy_eV": -0.08, "that_vacancy_is_of": "Si"}, "structure": {"origin_choice": 2, "cell": {"a": 4.01, "c": 14.324}, "sites": [["Y", "4a", 0, 0.75, 0.125], ["Si", "8e", 0, 0.25, 0.2922]], "relaxed_in": "r²SCAN", "starting_structure": "a calculated one from the Materials Project"}, "ground_state": {"method": "r²SCAN", "program": "dft", "energy_above_hull_meV_per_atom": 78, "magnetic_order": "none"}, "notes_on_the_results": {"notes": ["Its heat of solution on Si is −0.79 eV, counted from hcp Zn (space group P6_3/mmc), so dissolving it gives off heat. That is for the growth of the host that favours the solute most, with a chemical potential, counted from the element at 0 K, of 0.00 eV for Si, in equilibrium with solid Y₃Si₅ from our own calculations. It would be 1.95 eV on Y, in the growth that favours each. At saturation the heat on Si is −0.36 eV, with chemical potentials, counted from the elements at 0 K, of −0.43 eV for Zn and 0.00 eV for Si, in equilibrium with solid Y₂ZnSi₃ from Alexandria. That heat depends on how stable solid Y₂ZnSi₃ really is, for which only a predicted structure was used. With little or no cost even then, it may dissolve far beyond the dilute limit, or form a compound that isn't listed. The host lies 78 meV per atom above its competing phases, which set the chemical potentials. Its own atoms' are on average that much higher, and one element's may be several times that, which would shift the heats.", "Relaxing moves the nearest atoms: 3 Si by 0.02 Å inwards on average. By the cell's stress and the host's bulk modulus, each atom of Zn would shrink the crystal by 1.1 Å³, or 6% of a mean atom's volume. No moment was put on the solute.", "Its binding energy with a vacancy of Si at 2.34 Å is −0.08 eV, so they repel. There the Zn, which is on Si, moves 0.08 Å towards the empty site. With other neighbours it is −0.41 eV for Si at 2.37 Å. Each is counted from the solute and the vacancy in cells of their own, with every cell corrected for its strain.", "The remaining notes are on the crystal's structure and ground state.", "Learned potentials relaxed some other structures of this formula and put them higher, and DFT didn't calculate them, so one may still be lower."]}, "run_times": {"this_property": ["Choice of a supercell: 2 s on 16 vCPUs (Intel Xeon).", "r²SCAN single point, 3 runs (6 atoms, 1,152 k-points): 6 to 14 s each on 4 vCPUs, summing to 32 s.", "r²SCAN single point, 5 runs (128 k-points): from 49 s to 1.8 min (both of those: 54 atoms) on 16 vCPUs (AMD EPYC), summing to 6.5 min.", "r²SCAN relaxation in a fixed cell, 10 runs (16 k-points): from 20 s (54 atoms, 4 steps) to 72 s (53 atoms, 12 steps) on 16 vCPUs (AMD EPYC), summing to 5.2 min.", "Together these used 3.2 vCPU-hours.", "Its runs, timed or not, include those on the perfect crystal, but not any shared ones behind its elements' energies and its competing phases."]}}